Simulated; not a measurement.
{"film": "amorphous In–Ga–Zn oxide (In:Ga:Zn = 3:2:1)", "defect": "an oxygen vacancy", "method": "Plane-wave PAW DFT in VASP 6.6.1, with the potentials In_d, Ga_d_GW, Zn, O and H, at 450 eV, in a periodic amorphous cell of about 72 metal atoms, made self-consistent at the one k-point (¼, ¼, ¼). Each run begins with a rough one in PBEsol, which in a charged cell gives a BRMIX warning, as it starts from neutral atoms. Every run is a single point at a structure that r²SCAN relaxed in our DFT code, in a cell that a learned potential had quenched. A defect's structure is a minimum from a search about one site. It needn't be the lowest there, nor its charge the stable one. The cell has one defect for about 100 O, and a uniform background cancels any charge. Its O are matched to the perfect film's by the least movement, which also names any vacant site, and a distance from the defect is from the nearest of that site and its H. The O K edge is the absorption of X-rays by one O's 1s electron, in the dipole approximation, as the mean of three polarisations. The cell is made self-consistent, without spin, with a whole 1s electron or half of one taken from that O and from the cell, in the meta-GGA r²SCAN or LAK. With that density held, the empty levels are found at four special k-points. A line's energy is its level, plus the cost in total energy of the whole hole in the same functional, plus one constant for each method, which puts crystalline ZnO's highest peak at 537.6 eV, the median of seven published spectra, which span 1.1 eV. Lines are Gaussians, 1 eV wide at half height, and there are no vibrations or excitations of a second electron. Everything is for 528 to 548 eV. The edge is where the cross-section first reaches 0.25 Mb, the mean energy is weighted by it, and a peak is a maximum that stands out by 3% of the highest. An initial-state shift is the depth of r²SCAN's 1s level with no hole, less the mean in the perfect cell. For that, the levels of the half of the atoms that lie furthest from the defect are aligned with the perfect cell's. The O is the hydroxyl's, or at a vacancy the one within 4 Å whose level the vacancy changes most, up or down. It's compared with the O at the same site of the perfect film. A film's spectrum would be the mean over all its O. In, Ga and Zn count as bonded to O within 2.65, 2.35 and 2.5 Å, and to H within 2.45, 2.2 and 2.25, and H to O within 1.3.", "film's_making": "The film is modelled by 8 cubic, periodic and stoichiometric cells of 174 atoms, with no surface and no hydrogen of their own. A learned potential cooled each from a melt, at 10 K/ps from 1,900 to 700 K, at no pressure. r²SCAN relaxed the cells to zero pressure, though a cube keeps a shear stress of about 1 GPa, and aged them: it put a vacancy (neutral, and +2) or a proton at each O, or a hydride beside each metal atom, relaxed, undid that and relaxed again, and kept any form that was over 0.04 eV lower with no O–O or metal–metal bond. A wider search can still find lower ones. A sputtered or ALD film isn't made so, and its structure may differ.", "known_errors": "At three sites in r²SCAN with a whole hole, a 3×3×3 mesh in place of the four k-points changed the cross-section by 1% on average, and moved the edge and peaks by at most 0.1 eV, though a faint peak can come or go. No larger cell was tried, and no second code has repeated a spectrum.", "lab_check": "Six measured peaks of crystalline β-Ga₂O₃, In₂O₃ and Mg(OH)₂ were compared with our nearest ones. On the scale that we had fixed beforehand, from the highest peaks of ZnO and MgO, r²SCAN's with a whole hole were 1.0 eV off on average, or 30% of the peaks' spacing, which misses our bar of 15%. That matched different peaks of MgO, so after seeing the spectra we set the scale here on ZnO alone. On it the miss is 0.5 eV (15%) with a whole hole in either functional, which is no fresh test. Half a hole does as well on the oxides, but gives no separate first peak in the hydroxide. The heights weren't checked, and we found no measured spectrum of a film like these or of a defect.", "series": "O K edges: oxygen vacancies in amorphous In–Ga–Zn oxide (In:Ga:Zn = 3:2:1)", "cell": {"name": "cell 4, site 166", "atoms_with_no_defect": "In36 Ga24 Zn12 O102", "side_Å": 13.03, "film's_density_g/cm³": 6.15}, "charge": "0", "metals_about_the_vacant_site_in_the_perfect_film": "In3Ga", "atoms_within_4_Å_of_the_defect_or_described_below,_by_their_numbers_in_this_cell,_xyz_in_Å": "the vacant site: 0.00 0.00 0.00; Ga 39: 0.18 1.58 0.00; In 13: 1.50 -1.10 -0.68; O 73: -0.58 -2.31 -0.39; In 33: -1.76 -1.46 1.16; O 167: -2.56 -0.23 -0.29; In 16: -1.57 -0.61 -2.03; O 107: 0.47 2.06 1.80; O 110: 0.51 -1.02 -2.68; O 102: 2.27 -1.53 1.26; O 134: -1.35 2.74 -0.19; O 153: -0.76 1.34 -2.66; O 101: 1.12 2.88 -1.04; O 149: -0.42 -2.22 2.77; In 4: -0.91 1.37 3.24; O 89: -2.15 -0.38 2.93; O 142: 3.37 -0.48 -1.65; In 30: 1.66 -1.44 3.25; Ga 54: 0.59 0.45 -3.90", "O": "atom 167", "is": "the most changed O within 4 Å", "neighbours_(and_how_many_O_each_metal_has)": "In at 2.04 Å (6 O), In at 2.07 Å (5 O), In at 2.12 Å (6 O)", "from_the_defect_Å": 2.58, "in_the_perfect_film": "In at 2.03 Å (7 O), In at 2.07 Å (6 O), In at 2.07 Å (6 O)", "moved_from_there_Å": 0.18, "initial-state_shift_in_r²SCAN_eV": -0.05, "of_which_the_change_from_the_perfect_film_eV": 0.4, "absorption_in_the_perfect_film": {"cross-section_in_Mb_at_every_0.5_eV_from_528_eV": {"r²SCAN, whole hole": "0.00 0.00 0.00 0.00 0.02 0.06 0.15 0.32 0.57 0.86 0.99 0.77 0.53 0.46 0.48 0.51 0.53 0.55 0.58 0.66 0.73 0.82 0.90 0.91 0.78 0.61 0.49 0.43 0.39 0.34 0.32 0.33 0.36 0.37 0.35 0.32 0.30 0.31 0.32 0.35 0.39", "r²SCAN, half a hole": "0.00 0.00 0.00 0.02 0.05 0.10 0.19 0.31 0.52 0.88 1.07 0.86 0.64 0.58 0.54 0.54 0.56 0.58 0.63 0.68 0.78 0.93 1.07 1.09 1.01 0.84 0.68 0.58 0.48 0.42 0.40 0.42 0.44 0.45 0.40 0.35 0.35 0.35 0.38 0.42 0.41", "LAK, whole hole": "0.00 0.00 0.00 0.00 0.02 0.07 0.16 0.32 0.55 0.83 0.94 0.73 0.53 0.48 0.51 0.52 0.52 0.53 0.57 0.64 0.70 0.79 0.86 0.86 0.75 0.58 0.47 0.42 0.38 0.34 0.32 0.33 0.35 0.36 0.34 0.30 0.30 0.31 0.32 0.34 0.37"}, "peaks_in_eV_(and_Mb)": {"r²SCAN, whole hole": "532.9 (0.99), 539.3 (0.92), 544.5 (0.37)", "r²SCAN, half a hole": "532.9 (1.07), 539.3 (1.10), 544.3 (0.45)", "LAK, whole hole": "532.9 (0.95), 539.2 (0.87), 544.5 (0.36)"}, "edge_eV": {"r²SCAN, whole hole": 531.34, "r²SCAN, half a hole": 531.26, "LAK, whole hole": 531.32}, "mean_energy_eV": {"r²SCAN, whole hole": 538.47, "r²SCAN, half a hole": 538.65, "LAK, whole hole": 538.44}}, "absorption_with_the_defect": {"cross-section_in_Mb_at_every_0.5_eV_from_528_eV": {"r²SCAN, whole hole": "0.00 0.00 0.00 0.00 0.01 0.05 0.19 0.44 0.71 0.95 1.00 0.76 0.53 0.50 0.50 0.46 0.47 0.53 0.53 0.58 0.72 0.84 0.88 0.82 0.69 0.57 0.50 0.45 0.41 0.36 0.33 0.34 0.34 0.35 0.36 0.34 0.32 0.33 0.33 0.33 0.35", "r²SCAN, half a hole": "0.00 0.00 0.00 0.01 0.04 0.12 0.26 0.45 0.69 1.00 1.12 0.87 0.67 0.62 0.55 0.52 0.57 0.56 0.55 0.64 0.78 0.95 1.07 0.98 0.86 0.79 0.68 0.59 0.49 0.43 0.41 0.41 0.42 0.43 0.41 0.38 0.37 0.38 0.38 0.39 0.39", "LAK, whole hole": "0.00 0.00 0.00 0.00 0.01 0.07 0.21 0.45 0.69 0.92 0.94 0.71 0.53 0.51 0.50 0.46 0.47 0.52 0.52 0.59 0.72 0.81 0.83 0.77 0.65 0.54 0.47 0.44 0.39 0.35 0.33 0.34 0.34 0.35 0.35 0.33 0.31 0.32 0.33 0.33 0.35"}, "peaks_in_eV_(and_Mb)": {"r²SCAN, whole hole": "532.8 (1.02), 538.9 (0.88)", "r²SCAN, half a hole": "532.9 (1.13), 536.2 (0.58), 539.0 (1.07)", "LAK, whole hole": "532.8 (0.97), 538.9 (0.84)"}, "edge_eV": {"r²SCAN, whole hole": 531.15, "r²SCAN, half a hole": 530.96, "LAK, whole hole": 531.09}, "mean_energy_eV": {"r²SCAN, whole hole": 538.35, "r²SCAN, half a hole": 538.46, "LAK, whole hole": 538.33}}, "change_from_the_perfect_film_eV": {"edge": {"r²SCAN, whole hole": -0.19, "r²SCAN, half a hole": -0.3, "LAK, whole hole": -0.22}, "mean energy": {"r²SCAN, whole hole": -0.11, "r²SCAN, half a hole": -0.19, "LAK, whole hole": -0.1}}, "run_times": ["r²SCAN ground state, with core levels and field gradients, in VASP, 2 runs (173 to 174 atoms): 511 to 548 s each on 16 vCPUs (AMD EPYC, Intel Xeon).", "r²SCAN single point with a core hole, and its absorption at that density, in VASP, 2 runs (173 to 174 atoms): 2,154 to 2,291 s each on 16 vCPUs (AMD EPYC).", "r²SCAN single point with half a core hole, and its absorption at that density, in VASP, 2 runs (173 to 174 atoms): 2,273 to 2,534 s each on 16 vCPUs (AMD EPYC, Intel Xeon).", "LAK single point with a core hole, and its absorption at that density, in VASP, 2 runs (173 to 174 atoms): 1,580 to 3,397 s each on 16 vCPUs (AMD EPYC).", "LAK ground state, with core levels and field gradients, in VASP, 2 runs (173 to 174 atoms): 793 to 892 s each on 16 vCPUs (AMD EPYC)."]}